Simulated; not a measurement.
{"formula": "LiMg4Os2H13", "space_group": "P6_3/mmc", "property": "point defect", "of": {"defect": "Al on Mg's site", "site": ["Mg", "4e", 0, 0, 0.1493]}, "method": {"name": "HSE06 supercell at one k-point, with the atoms held where r²SCAN left them after a search in PBEsol, and corrected for its size", "program": "VASP 6.6.1, with our DFT code for the band gap and the permittivities, and pydefect 0.10.1 for the correction"}, "notes": ["Charges from +1 to −1 were calculated, in a supercell of 160 atoms whose images lie 9.4 Å apart. There, at one mean-value k-point, away from Γ, VASP relaxed eleven defect structures with PBEsol, and then, with r²SCAN, the best at each charge that the defect held. A relaxation stops, often at its first step in the second functional, once it is predicted to gain under 4 meV more in the first or 8 meV in the second, and that gain is counted. One that runs out of steps may have up to 50 meV left. The size correction (after Kumagai and Oba) uses a static permittivity of 8.5 to 18.9 by axis. Of two sites it is on the one that is lowest at a charge of +1, by 0.43 eV in PBEsol. Its other charges were started only there, and on another site its levels may differ.", "Only the nearest neighbours are listed, so longer bonds may be left out.", "In such a compound of Os, HSE06's gap may be too wide as well as too narrow, and the levels' depths err with it.", "The remaining notes are on the crystal's structure and ground state.", "The gap in r²SCAN is typically 20 to 30% too narrow, by our tests.", "With spin–orbit coupling a gap in r²SCAN is usually too narrow, so it needn't be nearer the real one than the gap without."], "caution": "Some of these results are doubtful; see the notes after them.", "structure": {"cell": {"a": 4.696, "c": 18.359}, "sites": [["Li", "2c", "1/3", "2/3", 0.25], ["Mg", "4e", 0, 0, 0.1493], ["Mg", "4f", "1/3", "2/3", 0.5525], ["Os", "4f", "1/3", "2/3", 0.1046], ["H", "2b", 0, 0, 0.25], ["H", "12k", 0.1648, 0.3296, 0.0514], ["H", "12k", 0.4992, 0.9984, 0.1604]], "relaxed_in": "r²SCAN", "starting_structure": "a calculated one from the Materials Project"}, "values": {"host_band_gap_eV": 4.59, "stable_charges": [1, 0], "further_charges_may_be_stable": true, "transition_levels": [{"charges": "+1/0", "above_valence_band_eV": null, "below_conduction_band_eV": null}]}, "ground_state": {"method": "r²SCAN", "program": "our DFT code", "energy_above_hull_meV_per_atom": 0, "magnetic_order": "none"}, "notes_on_the_results": {"notes": ["VASP then ran HSE06 on two of the defect's structures and on the perfect cell, with the atoms held. Those are the states that were stable in r²SCAN or might become so, and the hybrid hasn't tested any other charge. The valence-band top is the perfect cell's highest level, moved by r²SCAN's step from its k-point to the true top, and the gap of 4.6 eV is HSE06's by our DFT code. These values leave out spin–orbit coupling, which narrows the ground state's gap by 0.13 eV.", "A carrier is widely spread in the hybrid. In so small a cell its exchange with itself and the size correction then make its level too deep, so that isn't settled.", "As the Fermi level rises through the gap, the defect's charge goes from +1 to 0. (+1/0) isn't settled, and came out 4.15 eV above the valence-band top and 0.44 eV below the conduction-band bottom. No negative state was found to be stable in the gap.", "Counting from the valence-band top, the study from r²SCAN's energies, in the same gap, has (+1/0) not settled.", "At a charge of +1, it has 4 H at 1.70 to 2.20 Å, where Mg had 4 H at 1.85 to 2.24 Å. At a charge of 0, with one unpaired electron, it has 4 H at 1.74 to 2.23 Å, where Mg had 4 H at 1.85 to 2.24 Å.", "At a charge of 0 a carrier has a wide orbital, which in so small a cell gains up to 0.09 eV too much by exchange with itself, so it may be bound that much less. At a charge of 0 the structure wasn't relaxed in the hybrid, and may spread the electron too far in so polar a crystal, so its level may be deeper.", "At a charge of −1 the extra electrons spread widely from each of the search's usual starting structures that settled in PBEsol, whose conduction band lies too low. So four distorted starting structures were relaxed again at a k-point where that band lies 0.22 eV higher. None gave a settled structure with those electrons localised in the gap. A DX centre isn't ruled out."], "on_the_method": {"known_error": "Twenty donors' levels were 0.13 eV from measured ones on average, but the eight deeper than 0.1 eV were 0.3 off and the worst 1.2."}}, "run_times": {"this_property": ["Our DFT code, HSE06 single point with band energies (40 atoms, 16 k-points, bands at 1 k-point): 35 s on 16 vCPUs (AMD EPYC).", "Our DFT code, r²SCAN single point with band energies (40 atoms, 72 k-points, bands at 4 k-points): 14 s on 4 vCPUs (AMD EPYC).", "Our DFT code, r²SCAN DFPT Γ-point phonons, permittivity and Born charges with their ground state (40 atoms, 50 k-points, further k-points of its own for the field's response): 68 s on 16 vCPUs (AMD EPYC).", "pydefect, finite-size charge corrections, 17 runs: 2 to 13 s each on 4 vCPUs, summing to 78 s.", "Its runs, timed or not, include those on the perfect crystal, and the semilocal search for the defect's structures."]}}